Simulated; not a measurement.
{"formula": "La3Co3Sn", "space_group": "P6_3/m", "property": "Mössbauer parameters", "of": {"nucleus": "119Sn"}, "method": {"name": "r²SCAN", "program": "dft", "known_error": "In our tests its isomer shifts missed 27 measured ones by 0.12 mm/s on average, and its splittings were typically a quarter off, and too large for tin(II)."}, "notes": ["The parameters are for atoms at rest. Velocities are for the γ ray of 23.87 keV. The splitting has the sign of eQVzz, for the excited level's tabulated quadrupole moment Q of −132 mb (Stone, IAEA, INDC(NDS)-0833, 2021).", "The hyperfine field rests on the calculated magnetic order, leaves out its orbital and dipolar parts, and isn't given as a value. At Sb in Pd₂MnSb it was 15% too large (Phys. Rev. C 13, OSTI 7362589).", "The isomer shift is against CaSnO₃ or SnO₂, from the density at the nucleus by a straight line that is fitted to the measured shifts of 27 sites. How well it ranks similar crystals hasn't been tested.", "Spin–orbit coupling is left out, which can move the gradients at and beside Sn. In our tests it moved some heavy elements' by next to nothing, and Bi's in Bi₂Se₃ by over half.", "The gradients are those of the magnetic state, whose order, uneven filling of the orbitals or slight distortion can give a site a gradient or an asymmetry that the structure's symmetry forbids.", "The remaining notes are on the crystal's structure and ground state.", "r²SCAN puts the magnetic metals Cr, Fe and Co too low in energy beside many of their compounds, so one that has been made can seem unstable, most of all where that element is among its competing phases.", "r²SCAN can give a metal moments that are too large, or that the real one lacks, and can choose the wrong order."], "caution": "The crystal's structure or ground state is in some doubt; see the notes after the results.", "structure": {"cell": {"a": 10.222, "c": 3.844}, "sites": [["La", "6h", 0.3784, 0.0605, 0.25], ["Co", "6h", 0.0179, 0.8708, 0.25], ["Sn", "2c", "1/3", "2/3", 0.25]], "relaxed_in": "r²SCAN", "starting_structure": "a calculated one from the Alexandria database"}, "values": {"sites": {"Sn": {"isomer_shift_mm_per_s": 2.05, "quadrupole_splitting_mm_per_s": -1.57, "Vzz_1e21_V_per_m2": 18.9, "asymmetry": 0.04, "Vzz_axis": "along c (towards a neighbouring Sn)", "contact_hyperfine_field_T": null}}}, "ground_state": {"method": "r²SCAN", "program": "dft", "energy_above_hull_meV_per_atom": 146, "magnetic_order": "antiferromagnetic", "kind_of_order_is_decided_in_this_method": false}, "notes_on_the_results": {"notes": ["At Sn the calculation gives a contact hyperfine field of size 5.1 T.", "By Löwdin's projections, Sn's valence shell holds 1.48 s and 3.03 p electrons, of which the p orbital along the axis of Vzz holds 0.85 electrons, and the two across it 1.09 each on average. These counts move charge from anions to cations, so they compare only between sites with like neighbours, and to about 0.03 electron. In our tests such counts followed large changes of a gradient, but not always those of about 10%. In a few test crystals an s electron was worth about +3.6 mm/s of shift, and a p electron −0.4.", "The remaining notes are on the crystal's structure and ground state.", "The magnetic order is undecided, since the lowest states are too close to rank with confidence.", "In its magnetic order, a distortion strains the crystal by up to 0.2% and shifts atoms by up to 0.04 Å, which is averaged out in the structure that is given."]}, "run_times": {"this_property": ["r²SCAN single point with electric field gradients, 2 runs (28 atoms, spin-polarised): 5.0 min (84 k-points) and 6.9 min (160 k-points) on 16 vCPUs (Intel Xeon).", "r²SCAN single point (28 atoms, 234 k-points, spin-polarised): 16 min on 16 vCPUs (Intel Xeon).", "Together these used 7.4 vCPU-hours."]}}